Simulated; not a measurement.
{"formula": "Ag2InAlSe4", "space_group": "I-4", "property": "quasiparticle band gap", "method": {"name": "G₀W₀ from r²SCAN with the DFT code's correction for the incomplete basis, without phonons or spin–orbit coupling, but for the values that name the coupling", "program": "The DFT code, with the basis correction from", "known_error": "In our tests on 29 compounds of Ag, G₀W₀ from r²SCAN with the basis correction and the self-energy's diagonal alone missed 16 measured band gaps by 0.2 eV on average (by 7% in the median) and by 0.4 at worst, and was too wide in 4 and too narrow in 12. It lay from 0.27 eV below to 0.70 eV above the 13 measured optical gaps, which excitons can lower, and differed from them by 9% in the median. Spin–orbit coupling was included in those tests."}, "notes": ["For the gap with spin–orbit coupling, each band edge is moved as the coupling moves it in r²SCAN."], "structure": {"cell": {"a": 6.051, "c": 11.316}, "sites": [["Ag", "2a", 0, 0, 0], ["Ag", "2c", 0, 0.5, 0.25], ["In", "2b", 0, 0, 0.5], ["Al", "2d", 0, 0.5, 0.75], ["Se", "8g", 0.2292, 0.2652, 0.632]], "relaxed_in": "r²SCAN+rVV10", "starting_structure": "a calculated one from the Materials Project"}, "values": {"band_gap_eV": 1.91, "gap_type": "direct", "valence_top_at": "Γ", "conduction_bottom_at": "Γ", "least_direct_gap_eV": 1.91, "numerical_error_eV": 0.25, "quasiparticle_weight_at_valence_top": 0.76, "quasiparticle_weight_at_conduction_bottom": 0.8, "gap_between_the_same_states_in_r²SCAN_eV": 1.07, "gap_between_the_same_states_with_bare_exchange_eV": 7.4, "band_gap_with_spin_orbit_eV": 1.87, "least_direct_gap_with_spin_orbit_eV": 1.87}, "ground_state": {"method": "r²SCAN+rVV10", "program": "dft", "energy_above_hull_meV_per_atom": 1, "band_gap_eV": 1.03, "magnetic_order": "none"}, "notes_on_the_results": {"notes": ["G₀W₀ starts from r²SCAN without rVV10, whose gap on this structure is 1.07 eV.", "On 64 k-points, with the screening and the empty bands cut off at 100 eV, G₀W₀'s gap is an unconverged 1.61 eV between the final edge states. Extrapolating the mesh, from 32 and 64 points, changes that by +0.04 eV. The DFT code's own correction for the incomplete basis, taken from two further runs on that finer mesh, one without it and one with it and with the program's own choice of bands and screening cutoff, changes it by +0.27 eV. The numerical error is about ±0.25 eV, mostly from the basis. The basis's share of that error isn't measured for this crystal, but is taken as 40% of the correction, and at least 0.25 eV.", "The compact d levels of Ag converge very slowly with the basis in GW, so where they form a band edge, the gap rests on the DFT code's correction for that basis, and may be off by a few tenths of an eV.", "As is usual, this G₀W₀ takes only the self-energy's diagonal, and linearises the quasiparticle equation. The weights Z are from the runs without the basis correction.", "The DFT code gives the quasiparticle levels and their correction for the basis, and our own scripts extrapolate them in k-points and interpolate them onto a denser mesh of k-points."]}, "run_times": {"this_property": ["G₀W₀@r²SCAN quasiparticle energies with their ground state (8 atoms, 32 k-points, 529 bands, 100 eV screening cutoff): 49 s on 4 vCPUs (AMD EPYC).", "G₀W₀@r²SCAN quasiparticle energies with their ground state (8 atoms, 4×4×4 k-mesh, 529 bands, 100 eV screening cutoff): 34 s on 16 vCPUs (AMD EPYC).", "r²SCAN+rVV10 single point with band energies, 2 runs (8 atoms, 4×4×4 k-mesh): 10 s (bands at 1 k-point) and 13 s (bands at 11 k-points) on 4 vCPUs (AMD EPYC).", "G₀W₀@r²SCAN quasiparticle energies without the basis correction, with their ground state (8 atoms, 4×4×4 k-mesh, 529 bands, 100 eV screening cutoff): 91 s on 4 vCPUs (Intel Xeon).", "G₀W₀@r²SCAN quasiparticle energies with the basis correction, with their ground state (8 atoms, 4×4×4 k-mesh, 331 bands, 100 eV screening cutoff): 86 s on 4 vCPUs (Intel Xeon).", "r²SCAN single point, 2 runs (8 atoms): 12 s (200 k-points) and 14 s (4×4×4 k-mesh) on 4 vCPUs.", "r²SCAN single point with band energies, 3 runs (8 atoms, 4×4×4 k-mesh): from 10 s (bands at 1 k-point) to 13 s (bands at 3 k-points) on 4 vCPUs, summing to 34 s.", "r²SCAN+SOC single point with band energies (8 atoms, 4×4×4 k-mesh, with a search for the band edges over many further k-points): 15 s on 16 vCPUs (AMD EPYC).", "Together these used 34 vCPU-minutes."]}}